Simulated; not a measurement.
{"formula": "CsNaSeF6", "space_group": "P312", "property": "electric field gradients and quadrupole couplings", "method": {"name": "r²SCAN", "program": "dft", "known_error": "In our tests on 74 crystals, 83 quadrupole couplings of various elements lay typically 10% from the measured ones, and within 25% four times in five, though small ones can be far off."}, "notes": ["The gradients are for atoms at rest. Vzz is the tensor's principal value of largest size. A coupling is the size of eQVzz/h, for the isotope's tabulated quadrupole moment Q (Stone, IAEA, INDC(NDS)-0833, 2021).", "The remaining notes are on the crystal's structure and ground state.", "The gap of a halide in r²SCAN is typically 25 to 35% too narrow, by our tests."], "structure": {"cell": {"a": 5.761, "c": 6.33}, "sites": [["Cs", "1a", 0, 0, 0], ["Na", "1d", "1/3", "2/3", 0.5], ["Se", "1f", "2/3", "1/3", 0.5], ["F", "6l", 0.4015, 0.0449, 0.6761]], "relaxed_in": "r²SCAN", "starting_structure": "a calculated one from the Alexandria database"}, "values": {"sites": {"Cs": {"Vzz_1e21_V_per_m2": -7.33, "asymmetry": 0.0, "isotope": "133Cs", "quadrupole_coupling_size_MHz": 0.608, "highest_NQR_line_MHz": 0.13}, "Na": {"Vzz_1e21_V_per_m2": 0.74, "asymmetry": 0.0, "Vzz_axis": "along c", "isotope": "23Na", "quadrupole_coupling_size_MHz": 1.85, "highest_NQR_line_MHz": 0.924}, "Se": {"Vzz_1e21_V_per_m2": 0.3, "asymmetry": 0.0}, "F": {"Vzz_1e21_V_per_m2": 12.9, "asymmetry": 0.02}}}, "ground_state": {"method": "r²SCAN", "program": "dft", "energy_above_hull_meV_per_atom": 75, "magnetic_order": "none"}, "run_times": {"this_property": ["r²SCAN single point with electric field gradients (9 atoms, 294 k-points): 31 s on 4 vCPUs (Intel Xeon)."]}}